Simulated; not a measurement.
{"formula": "In2Te3", "space_group": "Imm2", "property": "relaxed structure and ground state", "method": {"name": "r²SCAN+rVV10", "program": "dft", "spin_orbit_shift_from": {"band gap": "r²SCAN+rVV10+SOC", "formation energy": "r²SCAN+rVV10+SOC"}, "in_general": "The crystal is relaxed with density functional theory in a plane-wave PAW code, using r²SCAN+rVV10, with spin. That is r²SCAN, a meta-GGA functional, with the nonlocal rVV10 term for dispersion forces. DFT starts from a learned potential's guess (PET-MAD or PET-OMat) where that lies near the starting structure, and from the starting structure too where the guess goes far. A few collinear magnetic orders are tried wherever a moment survives, and the relaxation keeps the starting symmetry unless such an order lowers it. All this is at 0 K, for perfectly ordered crystals, without zero-point energy, spin–orbit coupling or a Hubbard U.", "caveats": ["The real crystal is zinc blende with a third of its In sites empty, at random or in a large superstructure. This is a small ordered model of it, in Imm2."]}, "values": {"volume_Å3_per_atom": 36.04, "density_g_per_cm3": 5.64, "formation_energy_eV_per_atom": -0.411, "cohesive_energy_eV_per_atom": 2.97, "band_gap_eV": 0.56, "least_direct_gap_eV": 0.61, "formation_energy_with_spin_orbit_eV_per_atom": -0.407, "band_gap_with_spin_orbit_eV": 0.53, "magnetic_order": "none"}, "structure": {"cell": {"a": 4.377, "b": 13.18, "c": 6.246}, "sites": [["In", "4d", 0, 0.16, 0], ["Te", "2a", 0, 0, 0.2784], ["Te", "4d", 0, 0.3502, 0.2086]], "relaxed_in": "r²SCAN+rVV10", "starting_structure": "a calculated one from the Materials Project", "before_relaxation": {"space_group": "Imm2", "cell": {"a": 4.474, "b": 13.414, "c": 6.449}, "sites": [["In", "4d", 0, 0.1613, 0], ["Te", "2a", 0, 0, 0.2669], ["Te", "4d", 0, 0.3476, 0.2166]]}}, "notes_on_the_results": {"notes": ["Relaxed In₂Te₃: space group Imm2, 5 atoms in the primitive cell, 36.04 Å³ per atom, 5.64 g/cm³", "Neighbours: In has 4 Te (1 at 2.73, 1 at 2.83 and 2 at 2.85 Å) [InTe₄ tetrahedron, angles 100 to 113°]. Te1 has 2 In at 2.73 Å (101° apart). Te2 has 3 In (1 at 2.83 and 2 at 2.85 Å).", "Formation energy: −0.411 eV per atom, from fcc In (space group Fm-3m) and trigonal Te (space group P3_121).", "Magnetism: no moments survive from a start with parallel spins.", "Band gap (r²SCAN+rVV10): 0.56 eV, indirect, from the zone-boundary point k = (0, 1, 0) to Γ. The least direct gap is 0.61 eV, at Γ. Here k is in the reciprocal axes of the conventional cell.", "Band gap in r²SCAN+rVV10, with spin–orbit coupling: 0.53 eV, against 0.56 eV without it. With it the gap is direct, or nearly so.", "In r²SCAN+rVV10 the coupling raises the formation energy by 0.004 eV per atom, to −0.407."]}, "run_times": {"this_calculation": ["The learned potential PET-MAD, first guess at the structure, which DFT may not use (5 atoms): 16 s on 4 vCPUs (AMD EPYC).", "r²SCAN+rVV10 single point, 2 runs (5 atoms): 15 s (64 k-points) and 89 s (48 k-points, spin-polarised) on 4 vCPUs.", "r²SCAN+rVV10 relaxation (5 atoms, 120 k-points, 7 steps): 96 s on 4 vCPUs (Intel Xeon).", "r²SCAN+rVV10 relaxation (5 atoms, 192 k-points, 2 steps): 36 s on 16 vCPUs (Intel Xeon).", "r²SCAN+rVV10 single point with band energies, 2 runs (5 atoms, 135 k-points): 15 s (bands at 15 k-points) and 26 s (bands at 110 k-points) on 4 vCPUs.", "r²SCAN+rVV10+SOC single point with band energies (5 atoms, 64 k-points, bands at 9 k-points): 37 s on 4 vCPUs (AMD EPYC).", "Together these used 29 vCPU-minutes."]}}